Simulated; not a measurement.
{"formula": "SrLaCuSe3", "space_group": "Pnma", "property": "spin–orbit splittings at the band edges", "method": {"name": "r²SCAN with spin–orbit coupling", "program": "dft", "known_error": "In our tests on 11 semiconductors with no atom heavier than tellurium, r²SCAN's split-off energies were typically 5% under the measured ones (in Carrier and Wei, arXiv:cond-mat/0403409), while its gaps are usually too narrow, and its spin splittings have had only one test against measurement (Sakano et al., arXiv:1205.3005)."}, "notes": ["The bands, and so the gap, were made self-consistent with spin–orbit coupling, with no atom moved.", "The crystal has an inversion, which with time reversal keeps every level twofold, so no band's spins are split.", "Coordinates of k are in the reciprocal axes of the conventional cell.", "The remaining notes are on the crystal's structure and ground state.", "r²SCAN+rVV10 puts Cu's and Ag's filled d levels too high, so such a compound's gap is typically 0.6 to 1.1 eV too narrow, and can close."], "values": {"r²SCAN_gap_without_the_coupling_eV": 0.61, "r²SCAN_gap_with_the_coupling_eV": 0.6, "valence_top_at": "near k = (0.42, 0, 0)", "conduction_bottom_at": "Γ", "valence_spin_splitting_meV": 0, "valence_spin_splitting_coefficient_α_eV_Å": 0, "conduction_spin_splitting_meV": 0, "conduction_spin_splitting_coefficient_α_eV_Å": 0}, "structure": {"cell": {"a": 8.546, "b": 4.159, "c": 16.811}, "sites": [["Sr", "4c", 0.2376, 0.25, 0.0341], ["La", "4c", 0.4106, 0.25, 0.787], ["Cu", "4c", 0.3758, 0.25, 0.3635], ["Se", "4c", 0.1136, 0.25, 0.4218], ["Se", "4c", 0.3166, 0.25, 0.2203], ["Se", "4c", 0.4892, 0.25, 0.607]], "relaxed_in": "r²SCAN+rVV10", "starting_structure": "a calculated one from the Materials Project"}, "ground_state": {"method": "r²SCAN+rVV10", "program": "dft", "energy_above_hull_meV_per_atom": 12, "magnetic_order": "none"}, "notes_on_the_results": {"notes": ["Without the coupling, neither edge is a threefold level that lies clear of the other bands, so no split-off energy is given.", "The remaining notes are on the crystal's structure and ground state.", "The crystal lies 12 meV per atom above another structure of this formula, one built by analogy with a form of SrLaCuS₃, in space group Pnma too but with its atoms arranged differently."]}, "run_times": {"this_property": ["r²SCAN single point (24 atoms, 16 k-points): 16 s on 4 vCPUs (Intel Xeon).", "r²SCAN single point (24 atoms, 80 k-points): 16 s on 16 vCPUs (Intel Xeon).", "r²SCAN single point with band energies, 3 runs (24 atoms, 36 k-points): from 21 s (bands at 7 k-points) to 43 s (bands at 65 k-points) on 16 vCPUs (Intel Xeon), summing to 94 s.", "r²SCAN+SOC single point with band energies (24 atoms, 30 k-points, with a search for the band edges over many further k-points): 2.3 min on 16 vCPUs (Intel Xeon).", "Together these used 68 vCPU-minutes."]}}